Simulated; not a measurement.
{"series": "CH2C(O)CHC(O)O* → CHC(O)CHC(O)O* + H*, on the clean faces of conductors", "what_changes": "the face", "about": "These values are gathered from the members' own records, and the series may have further members that aren't given here. A pair of members is compared in the methods that have both. The methods disagree on it if two put it in opposite orders, each by more than any stated margin, and it's otherwise too close to tell if one is within that margin. Signs are counted likewise. A percentage is null where the mean size is within the margin. Agreement between methods doesn't show that they're right.", "quantities": [{"quantity": "the reaction's energy, in eV", "methods_and_checks": ["Plane-wave PAW DFT. rev-vdW-DF2 made the structures and vibrations, from starts that learned potentials proposed, and r²SCAN+rVV10, optB88-vdW and RPBE are single points on those structures. optB88-vdW is close kin to rev-vdW-DF2, so their agreement shows little, and RPBE has no dispersion, so it binds large fragments too weakly. A star marks what is adsorbed. Each fragment is alone in its cell on a clean face, where a film that grows is crowded and rough. Energies are electronic, with no zero-point energy unless they say so. Against 9 binding energies of H, O and small molecules on Ru, Rh and Ir, derived from measurements, the mean absolute error was 0.33 eV (29% of the mean size) in rev-vdW-DF2, 0.49 (43%) in r²SCAN+rVV10, 0.33 (29%) in optB88-vdW and 0.29 (25%) in RPBE. In rev-vdW-DF2, all of them were too strong. RPBE's error is mostly that of NH₃ and two alkanes, which it binds too weakly or not at all. In rev-vdW-DF2, 7 differences between them of over 0.2 eV (0.61 on average) were 25% off, and 100% had the right sign. So rev-vdW-DF2 missed our pass mark (0.2 eV and 25%, with differences under 50% off and 85% right in sign). Trends between faces are barely tested. No measured case had a halogen, a precursor or a large ligand, or was on Mo or a compound."], "members": [{"member": "Pt(111)", "rev-vdW-DF2": 0.31, "r²SCAN+rVV10": 0.18, "optB88-vdW": 0.43, "RPBE": 0.46}, {"member": "Rh(100)", "rev-vdW-DF2": 0.27, "r²SCAN+rVV10": 0.27, "optB88-vdW": 0.35, "RPBE": 0.28}], "agreement": {"margin": 0.05, "all methods but RPBE": {"on_each_member's_sign": {"agree": 2, "disagree": 0}, "on_each_pair's_order": {"agree": 0, "disagree": 1}}, "all methods": {"on_each_member's_sign": {"agree": 2, "disagree": 0}, "on_each_pair's_order": {"agree": 0, "disagree": 1}}, "r²SCAN+rVV10 against rev-vdW-DF2": {"on_each_member's_sign": {"agree": 2, "disagree": 0}, "on_each_pair's_order": {"agree": 0, "disagree": 0, "too_close_to_tell": 1}, "mean_difference": -0.065, "mean_absolute_difference_as_percent_of_the_mean_size": 22.4, "mean_absolute_difference_in_changes_between_members_as_percent_of_their_mean_size": null}, "optB88-vdW against rev-vdW-DF2": {"on_each_member's_sign": {"agree": 2, "disagree": 0}, "on_each_pair's_order": {"agree": 0, "disagree": 0, "too_close_to_tell": 1}, "mean_difference": 0.1, "mean_absolute_difference_as_percent_of_the_mean_size": 34.5, "mean_absolute_difference_in_changes_between_members_as_percent_of_their_mean_size": null}, "RPBE against rev-vdW-DF2": {"on_each_member's_sign": {"agree": 2, "disagree": 0}, "on_each_pair's_order": {"agree": 0, "disagree": 0, "too_close_to_tell": 1}, "mean_difference": 0.08, "mean_absolute_difference_as_percent_of_the_mean_size": 27.6, "mean_absolute_difference_in_changes_between_members_as_percent_of_their_mean_size": null}}}, {"quantity": "the barrier, as the rise from the reactants to the highest of them, the top and the products, in eV", "methods_and_checks": ["Plane-wave PAW DFT. rev-vdW-DF2 made the structures and vibrations, from starts that learned potentials proposed, and r²SCAN+rVV10, optB88-vdW and RPBE are single points on those structures. optB88-vdW is close kin to rev-vdW-DF2, so their agreement shows little, and RPBE has no dispersion, so it binds large fragments too weakly. A star marks what is adsorbed. Each fragment is alone in its cell on a clean face, where a film that grows is crowded and rough. Energies are electronic, with no zero-point energy unless they say so. Against 15 barriers of small molecules on Ru, Rh, Ir and NiAl, derived from measurements (three are those of functionals that match molecular beams, one of them RPBE), the mean absolute error was 0.41 eV (46% of the mean size) in rev-vdW-DF2, 0.50 (55%) in r²SCAN+rVV10, 0.35 (39%) in optB88-vdW and 0.16 (18%) in RPBE. On average rev-vdW-DF2 put the 7 from the gas 0.56 eV (77%) too low, the 5 splittings on the surface 0.29 eV (31%) too low and the 3 recombinations 0.28 eV (22%) too high. In rev-vdW-DF2, 29 differences between them of over 0.2 eV (0.87 on average) were 58% off, and 86% had the right sign. So rev-vdW-DF2 missed our pass mark (0.2 eV and 25%, with differences under 50% off and 85% right in sign). RPBE met it. Trends between faces are barely tested. No measured case had a halogen, a precursor or a large ligand, or was on Mo or a silicide."], "members": [{"member": "Pt(111)", "rev-vdW-DF2": 0.99, "r²SCAN+rVV10": 0.92, "optB88-vdW": 1.1, "RPBE": 1.14}, {"member": "Rh(100)", "rev-vdW-DF2": 0.79, "r²SCAN+rVV10": 0.83, "optB88-vdW": 0.88, "RPBE": 0.8}], "agreement": {"margin": 0.05, "all methods but RPBE": {"on_each_member's_sign": {"agree": 2, "disagree": 0}, "on_each_pair's_order": {"agree": 1, "disagree": 0}}, "all methods": {"on_each_member's_sign": {"agree": 2, "disagree": 0}, "on_each_pair's_order": {"agree": 1, "disagree": 0}}, "r²SCAN+rVV10 against rev-vdW-DF2": {"on_each_member's_sign": {"agree": 2, "disagree": 0}, "on_each_pair's_order": {"agree": 1, "disagree": 0}, "mean_difference": -0.015, "mean_absolute_difference_as_percent_of_the_mean_size": 6.2, "mean_absolute_difference_in_changes_between_members_as_percent_of_their_mean_size": 55.0}, "optB88-vdW against rev-vdW-DF2": {"on_each_member's_sign": {"agree": 2, "disagree": 0}, "on_each_pair's_order": {"agree": 1, "disagree": 0}, "mean_difference": 0.1, "mean_absolute_difference_as_percent_of_the_mean_size": 11.2, "mean_absolute_difference_in_changes_between_members_as_percent_of_their_mean_size": 10.0}, "RPBE against rev-vdW-DF2": {"on_each_member's_sign": {"agree": 2, "disagree": 0}, "on_each_pair's_order": {"agree": 1, "disagree": 0}, "mean_difference": 0.08, "mean_absolute_difference_as_percent_of_the_mean_size": 9.0, "mean_absolute_difference_in_changes_between_members_as_percent_of_their_mean_size": 70.0}}}]}